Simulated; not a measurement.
{"formula": "Rh2TiSn", "space_group": "I4/mmm", "property": "relaxed structure and ground state", "method": {"name": "revPBE+D3", "program": "dft", "in_general": "The crystal is relaxed with density functional theory in a plane-wave PAW code, using revPBE+D3, with spin. That is revPBE, a GGA functional, with the D3(BJ) correction for dispersion forces. DFT starts from a learned potential's guess (PET-MAD or PET-OMat) where that lies near the starting structure, and from the starting structure too where the guess goes far. A few collinear magnetic orders are tried wherever a moment survives, and the relaxation keeps the starting symmetry unless such an order lowers it. All this is at 0 K, for perfectly ordered crystals, without zero-point energy, spin–orbit coupling or a Hubbard U."}, "structure": {"cell": {"a": 4.069, "c": 7.279}, "sites": [["Rh", "4d", 0, 0.5, 0.25], ["Ti", "2a", 0, 0, 0], ["Sn", "2b", 0, 0, 0.5]], "relaxed_in": "revPBE+D3", "starting_structure": "a calculated one from the Open Quantum Materials Database", "before_relaxation": {"space_group": "I4/mmm", "cell": {"a": 4.146, "c": 7.364}, "sites": [["Rh", "4d", 0, 0.5, 0.25], ["Ti", "2a", 0, 0, 0], ["Sn", "2b", 0, 0, 0.5]]}}, "values": {"volume_Å3_per_atom": 15.07, "density_g_per_cm3": 10.26, "formation_energy_eV_per_atom": -0.805, "band_gap_eV": 0.0, "magnetic_order": "none"}, "notes_on_the_results": {"notes": ["Relaxed Rh₂TiSn: space group I4/mmm, 4 atoms in the primitive cell, 15.07 Å³ per atom, 10.26 g/cm³", "Neighbours: Rh has 4 Ti at 2.73 Å, 4 Sn at 2.73 Å and 4 Rh at 2.88 Å [cuboctahedron]. Ti has 8 Rh at 2.73 Å and 4 Sn at 2.88 Å [cuboctahedron]. Sn has 8 Rh at 2.73 Å and 4 Ti at 2.88 Å [cuboctahedron].", "Formation energy: −0.805 eV per atom, from fcc Rh (space group Fm-3m), ω-Ti (space group P6/mmm; revPBE+D3 puts this form 19 meV per atom lower than hcp Ti) and white Sn (space group I4_1/amd; revPBE+D3 puts this form 96 meV per atom lower than grey Sn).", "Magnetism: no moments. No lower state came from starting with parallel or opposed spins.", "Band gap (revPBE+D3): none, so it is a metal. The density of states at the Fermi level, averaged over about 0.1 eV, is 0.47 per eV per atom."]}, "run_times": {"this_calculation": ["The learned potential PET-MAD, first guess at the structure, which DFT may not use (4 atoms): 10 s on 4 vCPUs (Intel Xeon).", "revPBE+D3 single point, 8 runs: from 5 s (4 atoms, 576 k-points, light settings) to 15 s (8 atoms, 288 k-points, spin-polarised, light settings) on 4 vCPUs, summing to 70 s.", "revPBE+D3 relaxation, 2 runs (4 atoms): 9 s (600 k-points, 6 steps) and 20 s (3,456 k-points, 5 steps) on 4 vCPUs (Intel Xeon).", "revPBE+D3 single point with band energies (4 atoms, 800 k-points, bands at 301 k-points): 10 s on 4 vCPUs (Intel Xeon).", "s-dftd3, D3 dispersion energies at several volumes (4 atoms): 1 s on 4 vCPUs (AMD EPYC).", "Together these used 8.0 vCPU-minutes."]}}